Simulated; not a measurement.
{"formula": "Ag4TeSe", "space_group": "C2/c", "property": "orbital make-up of the electronic states", "method": {"name": "r²SCAN, with Löwdin's projections of the states", "program": "our DFT code", "known_error": "In our tests on 61 crystals, our DFT code and VASP agreed within 0.05 eV on a centre and 1 point on a share nine times in ten, but another choice of orbitals often changes a share by 10 to 60% of itself, and typically moves a centre by 0.1 eV, or by 0.3 for an early metal's d and 0.7 for a metal's p."}, "notes": ["Our DFT code projects the states on free atoms' orbitals, made orthogonal by Löwdin's method, and our own script averages over energy, so counts and shares are approximate.", "A shell's centre is the mean energy of the middle 80% of its filled states, over all its element's atoms, and its marks are the means around their 10% and 90% points. Its count includes its share of the bonds, so a formally empty shell has one too.", "Energies are from the Fermi level, and states are counted down to −12 eV, or −17 for Te 5s, Te 5p and Se 4p. A shell may have gaps between its marks, so its centre is a mean and needn't be a level. Weight in a distant band can pull a mark far out, and the centre too.", "Densities of states are of both spins, and are converged to about 5%, except beside narrow peaks and in dips. Those at the Fermi level are averaged over about 0.1 eV, so beside a steep edge they take in its tail.", "The rest of the states lies in shells that aren't named, such as most elements' outer s, or in no orbital, as between the atoms. Most metals' empty p shells aren't projected on, so their neighbours' counts and shares take in part of that weight.", "These states are calculated without spin–orbit coupling, which would split Se 4p and Te 5p.", "The remaining notes are on the crystal's structure and ground state.", "r²SCAN puts Cu's and Ag's filled d levels too high, so such a compound's gap is typically 0.6 to 1.1 eV too narrow, and can close."], "structure": {"cell": {"a": 16.04, "b": 4.993, "c": 7.491, "beta": 117.15}, "sites": [["Ag", "8f", 0.0731, 0.2039, 0.6721], ["Ag", "8f", 0.1896, 0.274, 0.2836], ["Te", "4e", 0, 0.2913, 0.25], ["Se", "4c", 0.25, 0.25, 0]], "relaxed_in": "r²SCAN", "starting_structure": "a calculated one from the Alexandria database"}, "values": {"filled_shells": {"Ag 4d": {"electrons_per_atom": 9.9, "centre_eV": -4.31, "lower_mark_eV": -5.4, "upper_mark_eV": -3.0}, "Te 5s": {"electrons_per_atom": 1.8, "centre_eV": -11.74, "lower_mark_eV": -12.0, "upper_mark_eV": -7.2}, "Te 5p": {"electrons_per_atom": 4.8, "centre_eV": -3.17, "lower_mark_eV": -5.8, "upper_mark_eV": -0.8}, "Se 4p": {"electrons_per_atom": 4.9, "centre_eV": -3.39, "lower_mark_eV": -5.9, "upper_mark_eV": -1.0}}, "states_at_the_fermi_level_per_eV_per_atom": 0.029, "mean_states_per_eV_per_atom_in_ranges_from_the_fermi_level": {"−1.5 to 0 eV": 0.45, "−0.3 to 0 eV": 0.091, "0 to 0.3 eV": 0.022, "0 to 1.5 eV": 0.13}, "shares_at_the_fermi_level_percent": {"Te 5p": 39, "Ag 4d": 20, "Se 4p": 19, "Te 5s": 1, "the rest": 22}, "states_at_the_fermi_level_per_eV_per_atom_of_its_element": {"Ag 4d": 0.009, "Te 5s": 0.002, "Te 5p": 0.066, "Se 4p": 0.032}}, "ground_state": {"method": "r²SCAN", "program": "our DFT code", "energy_above_hull_meV_per_atom": 49, "magnetic_order": "none"}, "notes_on_the_results": {"notes": ["Within 1.5 eV of the Fermi level the density of states, per eV and atom and averaged over about 0.1 eV, is highest (0.78) at −1.05 eV. Within 1.5 eV of the Fermi level it is lowest (0.016) at +0.10 eV.", "The remaining notes are on the crystal's structure and ground state.", "Another structure of this formula, one from Alexandria in space group Amm2, lies 19 meV per atom below the crystal."]}, "run_times": {"this_property": ["Our DFT code, r²SCAN single point with density of states (12 atoms, 384 k-points, 1,960-point k-mesh for the density of states): 1.8 min on 16 vCPUs (AMD EPYC)."]}}